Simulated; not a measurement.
{"formula": "AgAuSbTe3", "space_group": "P2_1/m", "property": "plasma frequency and Fermi velocity", "method": {"name": "r²SCAN+rVV10", "program": "The DFT code and BoltzTraP2 26.3.1", "known_error": "In our tests on 28 metals, its plasma frequencies missed the measured ones by 13% in the median and were mostly too high, most of all in the magnets Fe and FeSn, at 1.7 and 2.6 times the measured."}, "notes": ["BoltzTraP2 interpolated the bands from 1221 irreducible k-points. The sums over the Fermi surface are at 300 K, without spin–orbit coupling. The plasma frequency is Drude's, unscreened. All electrons are taken to have one mean free path λ, which isn't calculated. Correlations that make electrons heavier are left out."], "values": {"plasma_frequency_eV": 3.47, "rms_fermi_velocity_1e5_m_per_s": 5.7, "resistivity_times_mean_free_path_1e-16_ohm_m2": 25.5, "lowest_plasma_frequency_eV": 2.91, "highest_plasma_frequency_eV": 3.89, "resistivity_times_mean_free_path_along_best_axis_1e-16_ohm_m2": 20.7, "resistivity_times_mean_free_path_along_worst_axis_1e-16_ohm_m2": 31.5}, "structure": {"cell": {"a": 8.296, "b": 4.359, "c": 9.149, "beta": 94.92}, "sites": [["Ag", "2e", 0.1412, 0.25, 0.161], ["Au", "2e", 0.6015, 0.25, 0.5011], ["Sb", "2e", 0.6437, 0.25, 0.1755], ["Te", "2e", 0.1046, 0.25, 0.8511], ["Te", "2e", 0.2108, 0.25, 0.4679], ["Te", "2e", 0.6196, 0.25, 0.8578]], "relaxed_in": "r²SCAN+rVV10", "starting_structure": "a calculated one from the Alexandria database"}, "ground_state": {"method": "r²SCAN+rVV10", "program": "dft", "energy_above_hull_meV_per_atom": 45, "magnetic_order": "none"}, "notes_on_the_results": {"notes": ["The plasma frequency is 3.89 eV along b, 3.54 at 17° from a and 2.91 at 17° from the normal to the ab plane, with a root mean square of 3.47. On their own k-mesh, these sums have 0.39 states per eV and atom at the Fermi level.", "The resistivity times λ is 20.7 × 10⁻¹⁶ Ω m² along b, 26.5 at 10° from [10−1] and 31.5 at 4° from [101], with a harmonic mean of 25.5."]}, "run_times": {"this_property": ["r²SCAN+rVV10 single point with band energies, 8 runs (12 atoms, 140 k-points): from 14 s (bands at 72 k-points) to 48 s (bands at 320 k-points) on 16 vCPUs, summing to 3.9 min.", "BoltzTraP2, band interpolation and Boltzmann transport, 4 runs (12 atoms): from 3 s (5 bands, 72 irreducible k-points) to 11 s (6 bands, 1,221 irreducible k-points) on 4 vCPUs (AMD EPYC), summing to 23 s.", "Together these used 63 vCPU-minutes."]}}